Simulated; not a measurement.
{"fragment": "Zn(C2H5)2", "formula": "ZnC4H10", "covered_by": "F*, 12 in the cell, or 10.7 a nm²", "face": "Mo(110)", "about": "Part of a network of reactions for the thermal atomic layer deposition of Mo on itself. The slab was cut from the crystal at rev-vdW-DF2's lattice (a = 3.149 Å), and is 6.7 Å thick, with its lowest 50% of atoms held. In rev-vdW-DF2's tests of this slab with Cl, CO and an adatom, a finer k-mesh than the energies' moved an energy of adsorption by up to 0.03 eV (1.5%), a wider cell (where the site was the same) by 0.02 eV (0.8%), and more held layers by 0.02 eV (0.9%), where the percentages are of those energies' mean size. ", "method": "Plane-wave PAW DFT in our DFT code. rev-vdW-DF2 made the structures and vibrations, from starts that learned potentials proposed, and r²SCAN+rVV10, optB88-vdW and RPBE are single points on those structures. optB88-vdW is close kin to rev-vdW-DF2, so their agreement shows little. RPBE has no dispersion, so it binds large fragments too weakly, to the slab and to each other. A star marks what is adsorbed. Energies are electronic, with no zero-point energy unless they say so. PET-MAD ran with D3 dispersion. The slab is Mo64, with its lowest 32 atoms held, in a cell of 1.12 nm² by 25 Å, with a dipole correction. Its k-mesh is 2×2 shifted for structures and 3×3 for energies, which are extrapolated from a Gaussian smearing of 0.2 eV. Each energy had a search for lower electronic states. rev-vdW-DF2's also tested for a magnet, and the other methods have spin only where it found one. In a bond or a structure the slab's atoms are marked (s) and the layer's (l), and z is from the slab's highest atom under the layer alone. Atoms count as bonded within 1.22 times the sum of their covalent radii plus 0.1 Å, and hollows of different stacking aren't told apart. Wavenumbers are with the slab held still, so by the reduced mass the stretch of a bond to one of its atoms is too low, by up to about half where that atom is much the lighter. The layer is held still too, so the stretch of a heavy atom's bond to one of its light atoms can be several times too low. The layer's copies are spectators, and whatever the equation names is added to them. Every structure has that same count, which stay whole on the slab but are arranged anew, and its energy is taken against the layer alone, as its own search arranged it, which needn't be the lowest way. What is added can squeeze the spectators into the rest of a small cell, which can cost more than on a wide face at this coverage. Only a metal atom that is added, bare or in a complex, may bond to spectators, and not if one of its ligands is their like. Any other bond to one counts as another species, and so as another step. Whether such a layer would form, or last at a process's temperature, isn't tested here.", "the_layer_alone_in_rev-vdW-DF2": {"copies_by_their_bonds": {"F to 3 Mo": 8, "F to 2 Mo": 4}}, "known_errors": ["Against 9 binding energies of H, O and small molecules on Ru, Rh and Ir, derived from measurements, the mean absolute error was 0.33 eV (29% of the mean size) in rev-vdW-DF2, 0.49 (43%) in r²SCAN+rVV10, 0.33 (29%) in optB88-vdW and 0.29 (25%) in RPBE. In rev-vdW-DF2, all of them were too strong. RPBE's error is mostly that of NH₃ and two alkanes, which it binds too weakly or not at all. In rev-vdW-DF2, 7 differences between them of over 0.2 eV (0.61 on average) were 25% off, and 100% had the right sign. So rev-vdW-DF2 missed our pass mark (0.2 eV and 25%, with differences under 50% off and 85% right in sign). Trends between faces are barely tested. No measured case had a halogen, a precursor or a large ligand, or was on Mo or a compound.", "In all 26 whole reactions that were checked against tabulated enthalpies (of metal halides, carbonyls and RuO₄), all four methods put the way from the gaseous precursor to the film too far uphill, by a mean 1.6 to 1.9 eV a molecule (47% to 57% of the mean size). Their spread doesn't show this error, and how it's shared among the steps is unknown.", "That check is of clean faces. Among spectators only two values were checked, water's binding among O on Ru and CO's barrier to burning among O on Rh (with 0.44 of a layer, against the measured 0.5), and the mean absolute error was 0.18 eV (20% of the mean size) in rev-vdW-DF2, 0.33 (37%) in r²SCAN+rVV10, 0.18 (21%) in optB88-vdW and 0.27 (30%) in RPBE. These are too few for a pass.", "A lower arrangement may exist. A fragment that is no step's reactant has seldom had such a start.", "Of 161 random states and tops on covered faces, a search twice as long from another seed found one lower by over 0.1 eV for 29 (18%), by 1.12 eV at most, and only a higher one for 25. It found one for 1 of the 2 that had none.", "In 14 random cases with no spin in the narrower cells, VASP's r²SCAN+rVV10 gave the saddles' heights over their two ends within 0.008 eV of this program's on average (1.0% of their mean size), and 0.04 eV at worst."], "search": "The learned potential PET-MAD relaxed 56 starts, and then 48 changes to the lowest. The starts brought the free molecule down onto the layer or into a hole in it, or took its poses from the clean face, so a lower form may lie behind a barrier. Some were set aside, as it broke up (4 starts). Another learned potential relaxed the lowest again. DFT relaxed 5 of the proposed structures.", "reaction": "Zn(C2H5)2(g) → Zn(C2H5)2*", "its_energy_eV": {"covered": {"rev-vdW-DF2": -1.43, "r²SCAN+rVV10": -1.75, "optB88-vdW": -1.48, "RPBE": -0.04, "range": "1.71 eV, 146% of their mean size (0.32 eV without RPBE)", "signs": "agree"}, "clean": {"rev-vdW-DF2": -1.69, "r²SCAN+rVV10": -2.01, "optB88-vdW": -1.71, "RPBE": -0.44}}, "rise_from_the_clean_face_eV": {"rev-vdW-DF2": 0.26, "r²SCAN+rVV10": 0.26, "optB88-vdW": 0.23, "RPBE": 0.4, "range": "0.17 eV, 59% of their mean size (0.03 eV without RPBE)", "signs": "agree"}, "in_rev-vdW-DF2": {"bonded": "Zn to 4 Mo; C to 1 Mo", "bonded_on_the_clean_face": "Zn to 4 Mo; C to 1 Mo; H to 1 Mo", "bonds_to_the_slab_Å": {"Zn1–Mo(s)": [2.63, 2.63, 3.05, 3.19], "C9–Mo(s)": [2.57]}, "own_bonds_Å": {"Zn1–C2": 2.0, "C2–C5": 1.53, "Zn1–C9": 2.05, "C9–C12": 1.53}, "bader_charge_e": -0.03, "bader_charges_e": {"Zn1": 0.45, "C2": -0.26, "C5": 0.03, "C9": -0.38, "C12": 0.04}, "work_function_eV": {"the_layer_alone": 5.59, "with_it": 5.15}, "wavenumbers_cm-1": "57 69 82 96 100 110 130 135 146 180 224 236 255 390 442 483 604 868 895 932 937 967 971 1113 1123 1180 1202 1337 1355 1368 1386 1430 1440 1443 1449 2672 2917 2934 2939 2958 2983 2997 3000 3022 3035", "to_the_nearest_spectators_Å": ["H3–F(l) 2.39", "H14–F(l) 2.41", "H10–F(l) 2.49"], "structure_Å": "Zn1 0.00 0.00 2.06; C2 -0.71 -1.57 3.08; H3 -0.90 -2.47 2.48; H4 -1.68 -1.23 3.47; C5 0.30 -1.88 4.19; H6 1.29 -2.16 3.79; H7 -0.06 -2.74 4.78; H8 0.44 -1.04 4.88; C9 0.89 1.78 2.53; H10 1.21 2.64 1.88; H11 0.00 2.20 3.02; C12 2.01 1.48 3.54; H13 2.40 2.42 3.98; H14 2.86 0.96 3.09; H15 1.64 0.86 4.37; Mo(s) 1.78 -1.20 -0.10; Mo(s) 0.97 1.33 0.00; Mo(s) -0.93 -1.12 -0.13; Mo(s) -1.82 1.43 -0.13; F(l) -3.13 -2.48 1.64; F(l) 4.50 0.36 1.43; F(l) 3.64 2.97 1.41"}, "doubts": ["Some of these results are doubtful; see the notes after them."], "notes_on_the_results": {"doubts": ["In rev-vdW-DF2 2 of 5 starts of Zn(C2H5)2* didn't stay as they were. The lowest of those became Zn(C2H5)* + C2H5*, 0.19 eV below the given state, which may be short-lived.", "In rev-vdW-DF2 1 of 5 starts of Zn(C2H5)2* on the clean face didn't stay as they were. The lowest of those became Zn(C2H5)* + C2H5*, 0.85 eV below the given state, which may be short-lived.", "On PET-MAD 19 of 112 starts of Zn(C2H5)2* on the clean face broke up, so it may split as it lands. Its state is only the lowest that stayed whole."]}, "run_times": ["a search for a fragment's layers with the learned potential PET-MAD (90 atoms): 5,253 s on 16 vCPUs (AMD EPYC).", "anneals by molecular dynamics, and relaxations with a learned potential, and not DFT (76 atoms): 202 s on one shared H100.", "relaxations with a learned potential, and not DFT, 2 runs (76 to 91 atoms): 2 to 3 s each on one shared H100.", "rev-vdW-DF2 relaxation of a slab in our DFT code, 10 runs (76 to 91 atoms): 44 to 822 s each on 16 vCPUs (AMD EPYC, Intel Xeon).", "rev-vdW-DF2 single point on a slab in our DFT code, with a search for lower electronic states, 5 runs (76 to 91 atoms): 30 to 770 s each on 16 vCPUs (AMD EPYC, Intel Xeon).", "a search for a fragment's poses with the learned potential PET-MAD (79 atoms): 769 s on 16 vCPUs (AMD EPYC).", "a search for a fragment's poses among spectators with the learned potential PET-MAD (91 atoms): 624 s on 16 vCPUs (Intel Xeon).", "r²SCAN+rVV10 single point on a slab in our DFT code, with a search for lower electronic states, 3 runs (76 to 91 atoms): 131 to 329 s each on 16 vCPUs (AMD EPYC, Intel Xeon).", "optB88-vdW single point on a slab in our DFT code, with a search for lower electronic states, 3 runs (76 to 91 atoms): 52 to 139 s each on 16 vCPUs (AMD EPYC).", "RPBE single point on a slab in our DFT code, with a search for lower electronic states, 3 runs (76 to 91 atoms): 64 to 80 s each on 16 vCPUs (AMD EPYC).", "rev-vdW-DF2 force constants of an adsorbate by finite differences in our DFT code, 3 runs (91 atoms): 982 to 3,264 s each on 16 vCPUs (Intel Xeon).", "rev-vdW-DF2 relaxation with a molecule's height held in our DFT code, with the learned potential PET-MAD choosing the steps, 2 runs (91 atoms): 438 to 1,017 s each on 16 vCPUs (AMD EPYC, Intel Xeon)."]}